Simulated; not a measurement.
{"step": "MoOCl4* + SiH3* → MoOCl3* + SiH3Cl*", "face": "Mo₃Si(110)", "about": "Part of a network of reactions for the thermal atomic layer deposition of Mo3Si on itself. The slab was cut from the crystal at rev-vdW-DF2's lattice (a = 4.891 Å), and is 6.7 Å thick, with its lowest 44% of atoms held and Si outermost. In rev-vdW-DF2 it had the lowest surface energy of 15 endings of 5 low-index faces that aren't polar, each in its smallest cell, at chemical potentials midway between those of the film's equilibria with its two neighbouring solids. In rev-vdW-DF2's tests of this slab with Cl, CO and an adatom, a finer k-mesh than the energies' moved an energy of adsorption by up to 0.008 eV (0.5%), a wider cell (where the site was the same) by 0.005 eV (0.3%), and more held layers by 0.05 eV (3.1%), where the percentages are of those energies' mean size.", "method": "Plane-wave PAW DFT in our DFT code. rev-vdW-DF2 made the structures and vibrations, from starts that learned potentials proposed, and r²SCAN+rVV10, optB88-vdW and RPBE are single points on those structures. optB88-vdW is close kin to rev-vdW-DF2, so their agreement shows little, and RPBE has no dispersion, so it binds large fragments too weakly. A star marks what is adsorbed. Each fragment is alone in its cell on a clean face, where a film that grows is crowded and rough. Energies are electronic, with no zero-point energy unless they say so. The slab is Mo48Si24, with its lowest 32 atoms held, in a cell of 1.35 nm² by 25 Å, with a dipole correction. Its k-mesh is 2×2 shifted for structures and 3×3 shifted for energies, which are extrapolated from a Gaussian smearing of 0.2 eV. Each energy had a search for lower electronic states. rev-vdW-DF2's also tested for a magnet, and the other methods have spin only where it found one. Wavenumbers are with the slab held still, so by the reduced mass the stretch of a bond to one of its atoms is too low, by up to about half where that atom is much the lighter. Reactants and products are each at their lowest found, and apart, from runs that aren't among those timed here. For a metal complex that any cycle doses, a whole silane, H2, O2, O3 and N2O, that is only among the forms in which it lands from the gas. Atoms count as bonded within 1.22 times the sum of their covalent radii plus 0.1 Å, and hollows of different stacking aren't told apart.", "search": "The learned potential PET-MAD began 18 scans and 40 guesses with the bonds half made, and refined the lowest, which it also tried at 24 other places. Another learned potential climbed from 32 copies of the lowest tops. DFT tried 3 of the lowest paths, and a lower one may exist. Moves between sites and conformers are taken to be faster than the step. One calculator jumped between all these structures, which is the likely cause of any warning on its trajectory's energy.", "known_errors": ["Against 15 barriers of small molecules on Ru, Rh, Ir and NiAl, derived from measurements (three are those of functionals that match molecular beams, one of them RPBE), the mean absolute error was 0.41 eV (46% of the mean size) in rev-vdW-DF2, 0.50 (55%) in r²SCAN+rVV10, 0.35 (39%) in optB88-vdW and 0.16 (18%) in RPBE. On average rev-vdW-DF2 put the 7 from the gas 0.56 eV (77%) too low, the 5 splittings on the surface 0.29 eV (31%) too low and the 3 recombinations 0.28 eV (22%) too high. In rev-vdW-DF2, 29 differences between them of over 0.2 eV (0.87 on average) were 58% off, and 86% had the right sign. So rev-vdW-DF2 missed our pass mark (0.2 eV and 25%, with differences under 50% off and 85% right in sign). RPBE met it. Trends between faces are barely tested. No measured case had a halogen, a precursor or a large ligand, or was on Mo or a silicide.", "In all 26 whole reactions that were checked against tabulated enthalpies (of metal halides, carbonyls and RuO₄), all four methods put the way from the gaseous precursor to the film too far uphill, by a mean 1.6 to 1.9 eV a molecule (47% to 57% of the mean size). Their spread doesn't show this error, and how it's shared among the steps is unknown.", "A random 162 steps were searched again on PET-MAD alone, about three times as hard and from another seed. In rev-vdW-DF2 its top was over 0.1 eV lower (about 14% of a typical barrier) in 24, and that much higher in 11. Only 10 of the lower ones were converged saddles that lead to the products, and those were at most 0.5 eV lower.", "As a test of the program alone, VASP made r²SCAN+rVV10 single points on the same structures for 1099 steps of smaller fragments without spin. Its barriers differed from our DFT code's by a mean 0.004 eV (0.6% of their mean size), and by at most 0.03."], "outcome": "The top is a saddle that was converged on DFT's forces, with a negative curvature along its mode. DFT relaxations from its two sides gave the structures before and after it. Those could stop at 0.05 eV/Å, so either may be a shelf and no true minimum.", "top_above_the_reactants_eV": {"rev-vdW-DF2": 0.72, "r²SCAN+rVV10": 0.83, "optB88-vdW": 0.56, "RPBE": 0.66, "range": "0.27 eV, 39% of their mean size (0.27 eV without RPBE)"}, "reaction_energy_eV": {"rev-vdW-DF2": -0.54, "r²SCAN+rVV10": -0.52, "optB88-vdW": -0.52, "RPBE": -0.43, "range": "0.11 eV, 22% of their mean size (0.02 eV without RPBE)", "signs": "agree"}, "rates": {"about": "By transition-state theory, at kT/h over the highest in free energy of the top and the two sides, with no tunnelling, diffusion or count of equivalent paths. Where two fragments meet, a constant is per site, and is to be multiplied by both coverages. The adsorbate's atoms vibrate harmonically on a rigid slab, with imaginary modes and those under 50 cm⁻¹ raised to that, which understates the entropy of what is loosely bound.", "°C": [200, 300, 400], "forward": {"rev-vdW-DF2_zero_point_change_to_the_top_eV": 0.0, "rev-vdW-DF2_prefactor_over_the_top_at_300_°C_per_s": "1.3e+13", "log10_rate_constant_per_s": {"rev-vdW-DF2": [5.5, 6.9, 7.8], "r²SCAN+rVV10": [4.3, 5.8, 6.9], "optB88-vdW": [7.1, 8.2, 9.0], "RPBE": [6.2, 7.4, 8.3], "range": [2.8, 2.4, 2.1], "range_without_RPBE": [2.8, 2.4, 2.1]}}, "backward": {"rev-vdW-DF2_zero_point_change_to_the_top_eV": -0.04, "rev-vdW-DF2_prefactor_over_the_top_at_300_°C_per_s": "1.6e+13", "log10_rate_constant_per_s": {"rev-vdW-DF2": [0.3, 2.6, 4.2], "r²SCAN+rVV10": [-0.9, 1.6, 3.4], "optB88-vdW": [2.0, 4.0, 5.4], "RPBE": [2.0, 4.0, 5.4], "range": [2.9, 2.4, 2.0], "range_without_RPBE": [2.9, 2.4, 2.0]}}}, "in_rev-vdW-DF2": {"apart": {"MoOCl4*": "Mo to 2 Mo and 1 Si; Cl to 1 Mo (×2); Cl to 1 Si; O to 1 Mo and 1 Si", "SiH3*": "Si to 2 Mo and 2 Si; H to 1 Mo (×2)", "MoOCl3*": "Mo to 4 Mo and 2 Si; Cl to 1 Mo (×2); Cl to 1 Si; O to 2 Mo and 1 Si", "SiH3Cl*": "Si to 2 Mo and 2 Si; H to 1 Mo (×2)"}, "along_the_path": {"before": {"eV_against_the_top_on_the_structures_mesh": -0.42, "parting_Mo1–Cl2_Å": 2.41, "forming_Cl2–Si7_Å": 3.78, "bonded": "Mo to 2 Mo and 1 Si; Cl to 1 Mo (×2); O to 1 Mo; Si to 2 Mo and 2 Si; H to 1 Mo (×2)"}, "top": {"eV_against_the_top_on_the_structures_mesh": 0.0, "parting_Mo1–Cl2_Å": 2.83, "forming_Cl2–Si7_Å": 2.59, "bonded": "Mo to 2 Mo and 1 Si; Cl to 1 Mo (×2); O to 1 Mo; Si to 2 Mo and 1 Si; H to 1 Mo (×2)"}, "after": {"eV_against_the_top_on_the_structures_mesh": -0.45, "parting_Mo1–Cl2_Å": 3.41, "forming_Cl2–Si7_Å": 2.09, "bonded": "Mo to 2 Mo and 1 Si; Cl to 1 Mo (×2); O to 1 Mo; Si to 1 Mo and 1 Si; H to 1 Mo (×2)"}}, "at_the_top": {"bonds_to_the_slab_Å": {"Mo1–Si(s)": [2.42], "Mo1–Mo(s)": [3.19, 3.23], "Cl3–Mo(s)": [2.51], "Cl4–Mo(s)": [2.54], "O6–Mo(s)": [2.04], "Si7–Si(s)": [2.25], "Si7–Mo(s)": [2.62, 3.0], "H8–Mo(s)": [1.87], "H10–Mo(s)": [1.83]}, "own_bonds_Å": {"Mo1–Cl2": 2.83, "Mo1–Cl3": 2.36, "Mo1–Cl4": 2.5, "Mo1–Cl5": 2.31, "Mo1–O6": 1.77, "Cl2–Si7": 2.59, "Si7–H8": 1.63, "Si7–H9": 1.48, "Si7–H10": 1.78}, "bader_charge_e": -1.7, "bader_charges_e": {"Mo1": 1.59, "Cl2": -0.64, "Cl3": -0.51, "Cl4": -0.53, "Cl5": -0.47, "O6": -0.9, "Si7": 1.4}, "work_function_eV": {"clean": 4.7, "with_it": 5.45}, "d_band_centre_of_the_bonded_atoms_when_clean_eV": -0.28, "largest_move_of_a_slab_atom_Å": 0.27, "wavenumbers_cm-1": "181i 56 65 69 84 100 105 115 133 160 167 180 216 227 245 265 313 349 363 389 463 570 596 650 718 965 1359 1427 1515 2188", "structure_Å": "Mo1 0.00 0.00 2.09; Cl2 -1.84 -2.12 2.47; Cl3 -1.90 1.41 2.14; Cl4 1.81 -1.73 2.02; Cl5 0.05 -0.25 4.39; O6 1.16 1.24 1.59; Si7 -3.85 -3.56 1.68; H8 -2.64 -4.60 1.33; H9 -4.11 -3.79 3.12; H10 -5.40 -4.38 1.37; Mo(s) -1.81 1.10 -0.34; Mo(s) 1.37 1.39 -0.43; Si(s) -0.34 -1.06 -0.05; Mo(s) 2.18 -1.78 -0.49; Mo(s) -5.74 -4.57 -0.41; Mo(s) -2.65 -4.34 -0.51; Si(s) -4.26 -2.16 -0.04"}}, "notes": ["Past the top further bonds part, to give MoOCl3* + SiH2Cl* + H*, so the path doesn't end at the equation's products, and any backward rate follows only from detailed balance."], "run_times": ["a search for a fragment's poses with the learned potential PET-MAD (78 atoms): 909 s on 16 vCPUs (AMD EPYC).", "a search for a step's saddles with the learned potential PET-MAD (82 atoms): 1,836 s on 16 vCPUs (AMD EPYC).", "rev-vdW-DF2 search for a saddle and its ends in our DFT code, with the learned potential PET-MAD choosing the steps, 2 runs (82 atoms): 635 to 854 s each on 16 vCPUs (AMD EPYC).", "rev-vdW-DF2 relaxation of a slab in our DFT code (72 atoms): 31 s on 16 vCPUs (AMD EPYC).", "rev-vdW-DF2 single point on a slab in our DFT code, with a search for lower electronic states, 3 runs (72 to 82 atoms): 15 to 539 s each on 16 vCPUs (AMD EPYC).", "r²SCAN+rVV10 single point on a slab in our DFT code, with a search for lower electronic states, 2 runs (72 to 82 atoms): 108 to 277 s each on 16 vCPUs (AMD EPYC).", "optB88-vdW single point on a slab in our DFT code, with a search for lower electronic states, 2 runs (72 to 82 atoms): 43 to 79 s each on 16 vCPUs (AMD EPYC).", "RPBE single point on a slab in our DFT code, with a search for lower electronic states, 2 runs (72 to 82 atoms): 35 to 65 s each on 16 vCPUs (AMD EPYC).", "searches for saddles and their ends with a learned potential, and not DFT (82 atoms): 36 s on one shared H100.", "rev-vdW-DF2 force constants of an adsorbate by finite differences in our DFT code, 2 runs (82 atoms): 632 to 637 s each on 16 vCPUs (AMD EPYC)."]}